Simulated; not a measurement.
{"material": "amorphous SiO₂/largely crystalline HfO₂ with an oxide layer of 50% Ac and 50% Zr", "family": "dipole layers between amorphous silica and largely crystalline hafnia", "design": {"dopant": "Zr", "codopant": "Ac", "share": 50}, "added_cations_1e14_per_cm2": {"Ac": 3.63, "Zr": 3.63}, "method": "Learned potentials made this structure. NEP89 quenched the two films, and PET-MAD relaxed them, and then, with every mass set to 25 u, melted the middle of the stack at 5000 K, held it at 3200 K for 4.5 ps, cooled it to 1400 K in 9 ps and then to 100 K, and relaxed it. r²SCAN at 500 eV (PAW, Γ point, dipole correction) then relaxed it for up to 12 steps, towards 0.12 eV/Å. Atoms tagged 0 stayed where the potentials put them, and those tagged 2 moved as one body. The undoped stacks' and crystalline oxides' values were calculated beforehand in the DFT code, with the same PAW files. A threshold shift is the vacuum step of a blank, which is the same stack with a layer of HfO₂, less this stack's.", "check_against_measurements": "This method missed its check: for six elements, differences between mean shifts were 0.32 V off, where 0.25 was allowed and predicting no change gives 0.44. That supports a large change's direction, and not its size. The other quantities are unchecked. No measured shift was compared for Ac. No measured shift was compared for Zr.", "limits": "There is no silicon channel, gate metal or fixed charge, and the layer was put at the interface by hand. The potentials have no explicit long-range electrostatics. PET-MAD's energies favour large dipoles more than r²SCAN's do, so it probably exaggerates differences between layers. The slab's free faces can set its gap. The melt's height is fixed by an assumed volume for each oxide, which the added thickness mostly repeats.", "note": "This is one small glass. Its step scatters from glass to glass by 0.6 to 1.2 V, depending on the layer, so only the mean of many is a prediction. A state's shares are as the DFT code divides it among the atoms, and another division would give other shares.", "zero_of_the_shifts": "The blank only adds HfO₂ to HfO₂, which should shift nothing, yet its vacuum step lies 0.26 ± 0.05 V from that of the stack with no layer, for an unknown cause. So the zero of these shifts is unsure by about that much, and those from the blank were mostly more negative than the measured ones.", "threshold_shift_of_all_cells_V": {"mean": -0.488, "standard_error": 0.071, "cells": 126, "mean_from_the_stack_with_no_layer": -0.225}, "r2SCAN": {"vacuum_step_hafnia_less_silica_eV": -2.228, "slab_gap_eV": 3.163, "highest_filled_state_shares": {"O": 0.94, "Si": 0.0, "Hf": 0.01, "Ac": 0.03, "Zr": 0.01}, "lowest_empty_state_shares": {"O": 0.4, "Si": 0.0, "Hf": 0.6, "Ac": 0.0, "Zr": 0.0}, "threshold_shift_V": 1.174, "largest_force_left_eV_per_angstrom": 0.069, "dopants": {"Ac": {"effective_coordination_number": 5.64, "oxygen_bond_angstrom": 2.536, "share_of_its_oxygens_on_Si": 0.37, "share_of_its_oxygens_on_Hf": 0.53}, "Zr": {"effective_coordination_number": 4.91, "oxygen_bond_angstrom": 2.062, "share_of_its_oxygens_on_Si": 0.29, "share_of_its_oxygens_on_Hf": 0.62}}, "Si_O_Si_bridges": 43, "oxygens_on_one_Si": 10, "O_O_bonds": 0}, "structure_from_the_learned_potentials": {"cell_angstrom": [10.5, 10.5, 30.0], "elements": "O Si O O O Si Si Si Si O O Si O O Si O O Si O O O Si O O O O O Si Si Si O O O O O Si O Si O Si O O O Si Si O O O Si Si O O Si O Si O O O O O O Si O O Si O O O O O O Si Hf O O Hf O Hf O Hf O O Hf O Hf O O O O O Hf Hf Hf O O Hf O O O Hf O Hf O Hf O O O O Hf Hf Hf Hf O Hf O O O Hf O O O O O Hf O Hf O O O O Hf O O O O Hf O O O O O Hf O O Ac O Zr Ac O Zr Zr O O Zr Ac O O O Ac O O O O O O O", "tags": "0001011010000111101011011110001101000101110000011001111010000110010101112222112111222211111122212211222211112211122221122121221111122111212222111111111111111111111111", "positions_angstrom": [[9.705, 2.914, 5.451], [5.353, 4.503, 6.861], [2.316, 9.972, 5.975], [6.156, 3.738, 10.807], [0.91, 6.389, 7.791], [0.168, 7.049, 11.046], [6.387, 9.969, 11.164], [0.956, 6.766, 6.192], [1.551, 9.474, 12.035], [6.154, 0.969, 8.057], [7.594, 1.298, 5.889], [10.492, 2.656, 8.601], [0.578, 3.699, 7.505], [7.358, 8.87, 10.379], [5.37, 2.338, 11.086], [1.394, 7.315, 10.046], [1.817, 9.876, 10.462], [9.18, 1.547, 6.227], [5.127, 9.899, 10.153], [6.654, 5.392, 6.482], [1.802, 3.224, 11.757], [6.451, 5.158, 15.774], [1.204, 1.643, 8.979], [8.613, 10.258, 12.53], [7.862, 9.069, 14.791], [4.365, 2.592, 12.331], [0.459, 5.53, 11.644], [7.882, 5.614, 7.488], [3.874, 9.891, 6.512], [2.011, 6.292, 8.977], [0.494, 8.138, 12.21], [6.553, 6.294, 10.193], [5.508, 2.968, 6.344], [6.726, 4.111, 14.563], [10.183, 0.298, 5.878], [0.75, 9.684, 6.441], [4.953, 0.424, 5.809], [7.722, 7.394, 9.781], [9.308, 1.839, 7.826], [2.925, 3.149, 12.943], [9.93, 0.405, 10.338], [2.574, 2.123, 14.14], [0.666, 5.363, 5.369], [6.073, 1.426, 6.491], [3.725, 6.947, 6.674], [9.153, 5.271, 6.643], [5.13, 4.514, 8.482], [2.103, 4.853, 9.707], [1.029, 4.226, 10.776], [10.303, 4.247, 6.184], [4.221, 5.457, 6.217], [10.292, 3.537, 9.968], [0.814, 0.118, 9.439], [6.52, 1.156, 11.247], [6.328, 4.775, 9.59], [3.804, 10.355, 8.076], [9.411, 2.224, 12.49], [2.442, 7.147, 5.738], [4.506, 8.368, 6.437], [0.769, 9.697, 8.074], [0.193, 8.203, 5.975], [7.484, 10.197, 13.695], [6.209, 9.633, 12.765], [7.91, 7.113, 8.138], [4.909, 0.551, 9.026], [2.872, 9.183, 12.843], [7.689, 4.542, 8.709], [4.464, 1.901, 9.806], [3.37, 6.848, 8.271], [7.656, 6.17, 16.201], [9.185, 7.07, 10.443], [9.784, 0.746, 11.966], [0.903, 6.399, 24.193], [0.895, 2.397, 22.625], [0.903, 4.922, 22.809], [4.401, 1.145, 24.205], [2.444, 1.203, 20.409], [4.383, 7.223, 17.05], [2.653, 5.248, 24.625], [0.847, 2.506, 20.49], [4.766, 0.7, 19.415], [8.054, 5.738, 19.282], [6.151, 3.808, 23.099], [6.153, 10.497, 24.631], [0.9, 1.142, 24.204], [7.899, 10.176, 22.81], [4.247, 8.668, 18.82], [2.803, 6.352, 20.63], [2.728, 8.852, 20.956], [7.852, 8.431, 18.794], [6.315, 4.638, 19.194], [4.236, 2.353, 20.485], [7.902, 6.398, 24.195], [4.398, 7.646, 22.617], [0.901, 10.177, 22.803], [0.935, 8.965, 16.695], [2.65, 2.439, 24.579], [7.896, 2.398, 22.619], [2.596, 3.649, 21.004], [9.378, 9.838, 19.247], [6.154, 7.688, 24.573], [7.901, 1.147, 24.203], [4.402, 10.173, 22.816], [2.651, 3.807, 23.103], [9.625, 3.498, 21.0], [6.025, 8.5, 16.95], [0.927, 9.076, 19.075], [4.818, 1.806, 15.961], [6.151, 9.06, 23.101], [9.65, 9.063, 23.089], [6.151, 9.768, 18.713], [2.419, 4.96, 19.219], [2.984, 4.602, 13.677], [4.402, 6.393, 24.2], [2.645, 7.691, 24.57], [9.644, 2.443, 24.581], [7.897, 7.648, 22.61], [1.082, 7.599, 20.495], [1.053, 9.745, 15.029], [9.652, 5.253, 24.623], [4.401, 4.922, 22.81], [7.62, 0.288, 19.922], [9.652, 7.694, 24.56], [4.555, 7.35, 20.496], [4.398, 2.394, 22.62], [2.65, 9.059, 23.095], [6.106, 6.034, 20.968], [1.137, 3.453, 18.757], [7.755, 3.116, 18.774], [6.145, 8.694, 20.807], [7.703, 7.24, 20.515], [9.653, 10.499, 24.621], [6.152, 5.247, 24.623], [9.593, 8.433, 20.842], [2.325, 0.031, 17.353], [8.09, 2.188, 20.439], [2.647, 10.496, 24.624], [0.656, 6.11, 19.282], [7.901, 4.926, 22.808], [0.904, 7.648, 22.606], [6.148, 2.439, 24.574], [9.65, 3.81, 23.104], [6.18, 3.213, 20.851], [3.023, 5.707, 17.538], [3.317, 3.712, 16.016], [2.785, 8.057, 16.21], [6.748, 2.035, 16.268], [9.719, 4.716, 17.391], [8.727, 2.907, 15.925], [2.848, 10.159, 19.186], [8.147, 8.196, 16.494], [4.271, 3.738, 19.066], [6.954, 0.46, 17.38], [8.61, 3.359, 13.992], [3.312, 10.437, 14.791], [5.213, 6.354, 18.746], [9.989, 1.132, 19.944], [9.528, 9.704, 17.285], [1.048, 6.171, 14.312], [0.706, 0.26, 12.575], [6.184, 4.14, 17.064], [5.042, 5.957, 15.61], [1.08, 4.572, 15.968], [7.218, 1.138, 14.405], [9.555, 4.991, 14.022], [10.134, 7.329, 16.341]]}, "structure_after_r2SCAN": {"cell_angstrom": [10.5, 10.5, 30.0], "elements": "O Si O O O Si Si Si Si O O Si O O Si O O Si O O O Si O O O O O Si Si Si O O O O O Si O Si O Si O O O Si Si O O O Si Si O O Si O Si O O O O O O Si O O Si O O O O O O Si Hf O O Hf O Hf O Hf O O Hf O Hf O O O O O Hf Hf Hf O O Hf O O O Hf O Hf O Hf O O O O Hf Hf Hf Hf O Hf O O O Hf O O O O O Hf O Hf O O O O Hf O O O O Hf O O O O O Hf O O Ac O Zr Ac O Zr Zr O O Zr Ac O O O Ac O O O O O O O", "tags": "0001011010000111101011011110001101000101110000011001111010000110010101112222112111222211111122212211222211112211122221122121221111122111212222111111111111111111111111", "positions_angstrom": [[9.705, 2.914, 5.451], [5.353, 4.503, 6.861], [2.316, 9.972, 5.975], [6.202, 3.705, 10.786], [0.91, 6.389, 7.791], [0.167, 6.993, 11.064], [6.408, 9.938, 11.14], [0.956, 6.766, 6.192], [1.596, 9.397, 12.014], [6.154, 0.969, 8.057], [7.594, 1.298, 5.889], [10.492, 2.656, 8.601], [0.578, 3.699, 7.505], [7.373, 8.853, 10.339], [5.439, 2.3, 11.061], [1.38, 7.288, 10.055], [1.855, 9.853, 10.448], [9.18, 1.547, 6.227], [5.131, 9.894, 10.151], [6.654, 5.392, 6.482], [1.834, 3.127, 11.717], [6.594, 4.847, 15.75], [1.204, 1.643, 8.979], [8.694, 10.072, 12.509], [7.907, 8.74, 14.691], [4.439, 2.509, 12.299], [0.46, 5.464, 11.661], [7.882, 5.614, 7.488], [3.874, 9.891, 6.512], [2.011, 6.292, 8.977], [0.517, 8.081, 12.211], [6.55, 6.282, 10.192], [5.508, 2.968, 6.344], [6.861, 3.908, 14.467], [10.183, 0.298, 5.878], [0.75, 9.684, 6.441], [4.953, 0.424, 5.809], [7.729, 7.368, 9.781], [9.308, 1.839, 7.826], [2.976, 2.974, 12.892], [9.956, 0.315, 10.322], [2.717, 1.882, 14.063], [0.666, 5.363, 5.369], [6.073, 1.426, 6.491], [3.725, 6.947, 6.674], [9.153, 5.271, 6.643], [5.13, 4.514, 8.482], [2.104, 4.846, 9.709], [1.055, 4.175, 10.776], [10.303, 4.247, 6.184], [4.221, 5.457, 6.217], [10.293, 3.524, 9.971], [0.845, 0.102, 9.435], [6.581, 1.114, 11.226], [6.332, 4.763, 9.59], [3.804, 10.355, 8.076], [9.418, 2.073, 12.436], [2.442, 7.147, 5.738], [4.506, 8.368, 6.437], [0.769, 9.697, 8.074], [0.193, 8.203, 5.975], [7.577, 9.963, 13.679], [6.253, 9.554, 12.736], [7.91, 7.113, 8.138], [4.909, 0.551, 9.026], [2.948, 9.08, 12.759], [7.689, 4.542, 8.709], [4.491, 1.902, 9.798], [3.37, 6.848, 8.271], [7.765, 5.877, 16.179], [9.176, 7.014, 10.472], [9.824, 0.605, 11.948], [0.98, 5.636, 24.167], [0.971, 1.633, 22.599], [0.98, 4.159, 22.783], [4.478, 0.382, 24.18], [2.532, 0.583, 20.407], [4.452, 6.793, 17.065], [2.729, 4.485, 24.599], [0.91, 1.868, 20.418], [4.855, 0.088, 19.409], [8.199, 5.011, 19.33], [6.227, 3.045, 23.073], [6.23, 9.733, 24.606], [0.976, 0.378, 24.179], [7.976, 9.412, 22.785], [4.32, 8.071, 18.836], [2.896, 5.69, 20.616], [2.805, 8.18, 20.952], [7.974, 7.819, 18.756], [6.392, 4.052, 19.152], [4.336, 1.735, 20.448], [7.978, 5.634, 24.17], [4.474, 6.882, 22.592], [0.978, 9.414, 22.778], [1.031, 8.576, 16.648], [2.726, 1.675, 24.554], [7.973, 1.635, 22.594], [2.669, 3.002, 20.974], [9.485, 9.201, 19.258], [6.23, 6.924, 24.547], [7.977, 0.383, 24.178], [4.479, 9.41, 22.791], [2.728, 3.043, 23.078], [9.679, 2.814, 20.983], [6.088, 8.045, 16.939], [1.01, 8.446, 19.072], [5.031, 1.401, 16.073], [6.227, 8.296, 23.075], [9.727, 8.299, 23.064], [6.245, 9.174, 18.736], [2.484, 4.319, 19.204], [3.053, 4.407, 13.642], [4.478, 5.629, 24.174], [2.721, 6.927, 24.545], [9.72, 1.679, 24.556], [7.973, 6.884, 22.585], [1.167, 6.946, 20.467], [1.172, 9.356, 14.984], [9.729, 4.49, 24.597], [4.477, 4.158, 22.784], [7.709, -0.376, 19.981], [9.728, 6.93, 24.535], [4.652, 6.681, 20.459], [4.474, 1.631, 22.594], [2.726, 8.296, 23.07], [6.17, 5.346, 20.968], [1.188, 2.834, 18.727], [7.572, 2.309, 18.681], [6.217, 8.027, 20.819], [7.769, 6.568, 20.444], [9.729, 9.735, 24.595], [6.228, 4.483, 24.598], [9.673, 7.742, 20.841], [2.426, -0.486, 17.405], [8.137, 1.536, 20.391], [2.723, 9.733, 24.598], [0.764, 5.503, 19.229], [7.977, 4.162, 22.782], [0.98, 6.884, 22.581], [6.225, 1.676, 24.549], [9.726, 3.047, 23.078], [6.264, 2.562, 20.88], [3.336, 5.239, 17.738], [3.599, 3.436, 15.915], [2.808, 7.521, 16.202], [6.946, 1.559, 16.508], [9.885, 4.43, 17.173], [8.778, 2.511, 16.009], [2.92, 9.54, 19.214], [8.207, 7.897, 16.427], [4.394, 3.154, 19.061], [7.132, -0.194, 17.392], [8.657, 3.004, 14.072], [3.441, 10.169, 14.778], [5.573, 5.927, 18.727], [10.053, 0.496, 19.914], [9.644, 9.288, 17.307], [1.195, 5.964, 14.293], [0.749, 0.168, 12.585], [6.36, 3.791, 17.018], [5.15, 5.588, 15.604], [1.43, 4.432, 16.064], [7.403, 0.85, 14.498], [9.763, 4.524, 14.346], [10.196, 6.991, 16.266]]}, "run_times": ["melt and quench of 2 cells with the learned potential PET-MAD, 64 runs (166 atoms): 3,029 to 5,940 s each on 4 vCPUs (AMD EPYC, Intel Xeon).", "r²SCAN relaxation, 128 runs (166 atoms): 300 to 3,095 s each on 16 vCPUs (AMD EPYC, Intel Xeon).", "HSE06 single point, 4 runs (166 atoms): 790 to 1,558 s each on 16 vCPUs (AMD EPYC, Intel Xeon)."]}